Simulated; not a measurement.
{"formula": "Zn5Te4S", "space_group": "Imm2", "property": "point defect", "of": {"defect": "Te vacancy", "site": ["Te", "4d", 0, 0.3048, 0.2916]}, "method": {"name": "r²SCAN+rVV10 supercell at one k-point, searched from several starting structures in PBEsol, corrected for its size, and set against HSE06's band edges", "program": "VASP 6.6.1, with our DFT code for the band edges and the permittivity, and pydefect 0.10.1 for the correction", "known_error": "Seven anion vacancies' levels were 0.6 eV from measured ones on average; formation energies were 0.5 eV off for Schottky and Frenkel pairs, nearly all in halides, and a like calculation of neutral oxygen vacancies was 0.8 eV off."}, "notes": ["Charges from +2 to −4 were calculated, in a supercell of 50 atoms whose images lie 10.3 Å apart. There, at one mean-value k-point, away from Γ, VASP relaxed 21 defect structures with PBEsol, and then, with r²SCAN+rVV10, the best at each charge that the defect held. A relaxation stops, often at its first step in the second functional, once it is predicted to gain under 4 meV more in the first or 8 meV in the second, and that gain is counted. One that runs out of steps may have up to 50 meV left. The size correction (after Kumagai and Oba) uses a static permittivity of 10.1 to 10.5 by axis. Of two sites it is on the one that is lowest at a charge of +2, by 0.01 eV in PBEsol. Its other charges were started only there, and on another site its levels may differ.", "The remaining notes are on the crystal's structure and ground state.", "The gap in r²SCAN+rVV10 is typically 20 to 30% too narrow, by our tests.", "With spin–orbit coupling a gap in r²SCAN+rVV10 is usually too narrow, so it needn't be nearer the real one than the gap without."], "caution": "Some of these results are doubtful; see the notes after them.", "structure": {"cell": {"a": 4.204, "b": 21.059, "c": 5.909}, "sites": [["Zn", "2a", 0, 0, 0], ["Zn", "4d", 0, 0.2007, 0.0522], ["Zn", "4d", 0, 0.4113, 0.0535], ["Te", "4d", 0, 0.0953, 0.2894], ["Te", "4d", 0, 0.3048, 0.2916], ["S", "2b", 0, 0.5, 0.2928]], "relaxed_in": "r²SCAN+rVV10", "starting_structure": "a calculated one, made by putting other elements into a structure from the Materials Project or the Crystallography Open Database and relaxing it with the learned potential PET-OMat"}, "values": {"host_band_gap_eV": 1.97, "stable_charges": [2, 0, -2], "transition_levels": [{"charges": "+2/0", "above_valence_band_eV": 0.52, "below_conduction_band_eV": 1.45}, {"charges": "0/-2", "above_valence_band_eV": 1.45, "below_conduction_band_eV": 0.52}], "formation_energy_with_fermi_level_at_valence_band_top_eV": {"+2": 0.93, "+1": 1.98, "0": 1.97, "-1": 3.6, "-2": 4.87, "-3": 7.34}, "formation_energy_with_fermi_level_in_mid_gap_eV": 1.97, "growth_for_these_energies": {"favours_the_defect": "most", "chemical_potentials_from_elements_at_0_K_eV": {"Te": -1.07}, "in_equilibrium_with": ["the phases into which the crystal would decompose, in its place", "elemental Zn", "solid ZnTe from the Materials Project"]}, "opposite_growth": {"chemical_potentials_from_elements_at_0_K_eV": {"Te": 0.0}, "in_equilibrium_with": ["the phases into which the crystal would decompose, in its place", "elemental Te"], "adds_to_formation_energy_eV": 1.07}, "capture_of_a_carrier": {"charge_before": -2, "captures": "hole", "zero_phonon_line_eV": 1.27, "relaxation_energy_eV": 0.3, "mean_phonon_energy_meV": 20, "huang_rhys_factor": 15.5, "classical_barrier_to_nonradiative_capture_eV": 0.77, "emission_peak_if_radiative_eV": 0.97, "emission_width_at_300_K_eV": 0.3}}, "ground_state": {"method": "r²SCAN+rVV10", "program": "our DFT code", "energy_above_hull_meV_per_atom": 30, "magnetic_order": "none"}, "notes_on_the_results": {"notes": ["Aligned by the mean electrostatic potential, HSE06's valence-band top lies 0.25 eV below r²SCAN+rVV10's, and its conduction-band bottom 0.25 eV above r²SCAN+rVV10's, whose gap is 1.46 eV with the supercell's settings. These values leave out spin–orbit coupling, which narrows the ground state's gap by 0.16 eV. Unless it is said below, a deep level stays put while those edges move, so its depth changes by that edge's shift.", "The level (+2/0) takes more than one electron at once (negative U), and there the charge +1 lies 0.54 eV higher. The level (0/−2) takes more than one electron at once (negative U), and there the charge −1 lies 0.18 eV higher.", "At a charge of +2, its 4 nearest Zn (at first 2.61 to 2.65 Å away) move about 0.55 Å outwards. At a charge of 0, its 4 nearest Zn (at first 2.61 to 2.65 Å away) move by up to 0.6 Å outwards and 0.7 Å inwards. At a charge of −2, one Zn atom nearby moves 1.8 Å towards the site, and then has 3 Zn at 2.40 to 2.79 Å, while one other Zn atom moves 0.9 Å towards the site.", "These energies put the crystal 30 meV per atom above its competing phases of other formulas, which is within the functional's error, so it is taken as level with them, which narrows the chemical potentials' range or fixes them.", "At a charge of −2 the defect can capture a hole from the valence-band top, which frees 1.27 eV. The atoms then move, by 3.9 amu^½ Å in mass-weighted distance, and give 0.30 eV to phonons, so the emission peaks at 0.97 eV. Of that relaxation, 0.05 eV is the correction for the cell's size, mostly for the ions' polarisation beyond it. The motion and its forces are only those within the cell. By the forces that set off that motion, the phonons' mean energy is 20 meV, and so the Huang–Rhys factor is 15. That makes the band 0.18 eV wide at half its height in the cold, and 0.30 eV at 300 K. The two states' parabolas cross 0.77 eV up, which is the classical barrier to capture without light. Any error in HSE06's gap passes into these energies. This capture is at the level (−1/−2), 1.27 eV above the valence-band top and 0.70 eV below the conduction-band bottom. That isn't among the levels above, since the state at a charge of −1 misses being stable by 0.18 eV where it comes nearest. In that state, with one unpaired electron and 42% of the atoms' spin on three Zn, one Zn atom nearby moves 1.5 Å towards the site, and then has 3 Zn at 2.68 to 2.84 Å and 2 Te at 2.91 to 2.98 Å, while one other Zn atom moves 0.8 Å towards the site. Stiff modes rule the phonons' mean energy, so the Huang–Rhys factor is a lower bound. In our tests in GaN, this method's emission peaks were 0.15 to 0.9 eV too low.", "With the Fermi level at the valence-band top, the formation energy is 10.15 eV at a charge of −4. By these runs that charge is never stable, and in a larger cell the defect may not keep it.", "The size correction reaches 2.1 eV, so the energy at a charge of −3 is less sure. Only the nearest neighbours are listed, so longer bonds may be left out."]}, "run_times": {"this_property": ["Our DFT code, r²SCAN single point, 2 runs (10 atoms): 11 s (40 k-points) and 23 s (200 k-points) on 4 vCPUs (AMD EPYC).", "Our DFT code, r²SCAN single point with band energies, 3 runs (10 atoms): from 10 s (40 k-points, bands at 8 k-points) to 23 s (40 k-points, bands at 60 k-points) on 4 vCPUs, summing to 46 s.", "Our DFT code, HSE06 single point with band energies (10 atoms, 48 k-points, bands at 1 k-point): 91 s on 16 vCPUs (AMD EPYC).", "Our DFT code, r²SCAN DFPT Γ-point phonons, permittivity and Born charges with their ground state (10 atoms, 64 k-points, 432-point k-mesh for the density and further k-points of its own for the field's response): 7.2 min on 4 vCPUs (Intel Xeon Platinum 8488C).", "pydefect, finite-size charge corrections, 25 runs: 2 to 3 s each on 4 vCPUs, summing to 58 s.", "Its runs, timed or not, include those on the perfect crystal, and any on an element, but not those behind its hull of competing phases."]}}